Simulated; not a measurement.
{"property": "binding energies and charge levels of a defect pair", "host": "bixbyite In₂O₃", "formula": "In2O3", "space_group": "Ia-3", "defect": "Ga on a site of In next to N on a site of O", "symbol": "Ga_In–N_O", "method": "The defects' values and the gaps are calculated by DFT, and not measured. The main ones are the hybrid HSE06's, with PBE0's and r²SCAN's beside them where those were obtained. The program is the DFT code, a plane-wave PAW code, at 420 eV, with one mean-value k-point in each supercell. In every functional the cell is held at r²SCAN's lattice, and the host's sites and the distances between them are r²SCAN's. At each charge r²SCAN relaxed many starts in the small cell (sites, bonds made or broken, spins and random moves), and the best of those in the main cell. HSE06 then relaxed the best few at the charges that might be stable, with further starts where a carrier might settle on one atom. PBE0, whose gap is wider, relaxed HSE06's lowest states again. Charged cells have Kumagai and Oba's correction (Phys. Rev. B 89, 195205), by our own code, with the static permittivity. Band edges are the perfect crystal's in the same functional, a hybrid's from a coarse mesh plus r²SCAN's change to a fine one, and they aren't shifted to the measured gap. As a check of the size, r²SCAN's lowest structures were relaxed again in the large cell. There is no spin–orbit coupling, dispersion term or vibrational energy. Each run's spin is collinear and fixed. Open shells with no net spin were tried only on dangling bonds in a covalent crystal, or where some moments had turned over by themselves. Holes on separate anions were mostly tried only with parallel spins, so their net spin is undecided.", "known_error": "Against 60 measured levels of pairs, most of them in Si and none a deep one in an oxide, this method's HSE06 missed by 0.09 eV on average and by at most 0.42, so close levels or spins may be in the wrong order, and 14 of the 60 came out metastable or at or beyond a band's edge. Against 18 measured binding energies HSE06 missed by 0.21 eV on average and by at most 0.74, nearly always binding too strongly. Other functionals' values weren't checked against measurements. Levels in wide-gap oxides and nitrides are probably less sure, since they move with the share of exact exchange. The large cell moved about 95% of r²SCAN's levels and bindings by 0.09 eV or less, though it tends to move a layered host's further. Searching 61 defects again, with three times the random moves, found a lower state in HSE06 for 5 of them, by 0.2 to 0.5 eV, and at 7 of 183 stable charges.", "definitions": "The two parts are nearest neighbours of their kinds of site, and an interstitial lies beside its partner or on an atom beside it. A binding energy is the separate parts' energy less the pair's, so it's positive where they attract. At a fixed charge the parts share it in the cheapest way that their counted states allow, which may leave a hole (h⁺) or an electron (e⁻) to the crystal. At a given Fermi level each has its own stable charge, and electrons come and go at that level. A neutral defect is the lowest of its neutral state and its charged ones with their carriers given to the crystal, at the band's edge or self-trapped. Each charge has the lowest sites, shape and spin that were found for it, so a level may join states on unlike sites. Levels are thermodynamic. Stable charges, structures and unlabelled values are HSE06's. A level at or just beyond an edge is of a localised state, and may lie inside the real gap, above all where HSE06's is too narrow. Another functional's values are for the same charges, from its own valence band, and may lie outside its own gap. They're left out where no such state was obtained in it, or its lowest isn't counted. A state isn't counted if a carrier has over 30% of its weight spread on the far half of the atoms, so shallow, hydrogen-like levels are missing, and such a donor or acceptor shows as charged across the gap. Nor is one in which the host breaks down at an extreme charge, by joining its anions with more holes than the parts bring or by further atoms leaving their sites, though most that have a milder charge's shape do count, as do most pairs with v_O at +2. Such states weren't searched in full. A state's energy is its cell's less the perfect cell's, with its electrons exchanged at the valence band's top and no reservoir for its atoms. Its nearest atoms are in Å from its middle. An atom's moment is the spin in its share of the cell, which can be a neighbour's dangling bond's. A small v is a vacancy.", "notes_with_values_in_HSE06_unless_they_name_another_method": ["Some of these results are doubtful; see the notes after them."], "band_gap_eV": {"HSE06": 2.6, "PBE0": 3.3, "r2SCAN": 1.66}, "binding_energies": {"at_fixed_charge": [{"reaction": "Ga_In(0) + N_O(+4) → Ga_In–N_O(+4)", "binding_eV": {"HSE06": 0.55, "PBE0": 0.55, "r2SCAN": 0.43, "r2SCAN_in_the_large_cell": 0.43}}, {"reaction": "Ga_In(0) + N_O(+3) → Ga_In–N_O(+3)", "binding_eV": {"HSE06": 0.94, "PBE0": 0.94, "r2SCAN": 0.89, "r2SCAN_in_the_large_cell": 0.83}}, {"reaction": "Ga_In(0) + N_O(+2) → Ga_In–N_O(+2)", "binding_eV": {"HSE06": 0.99, "PBE0": 1.0, "r2SCAN": 0.91, "r2SCAN_in_the_large_cell": 0.85}}, {"reaction": "Ga_In(0) + N_O(+1) → Ga_In–N_O(+1)", "binding_eV": {"HSE06": 0.6, "PBE0": 0.6, "r2SCAN": 0.56, "r2SCAN_in_the_large_cell": 0.54}}, {"reaction": "Ga_In(0) + N_O(0) → Ga_In–N_O(0)", "binding_eV": {"HSE06": 0.11, "PBE0": 0.11, "r2SCAN": 0.11, "r2SCAN_in_the_large_cell": 0.11}}, {"reaction": "Ga_In(0) + N_O(-1) → Ga_In–N_O(-1)", "binding_eV": {"HSE06": -0.02, "PBE0": -0.02, "r2SCAN": -0.01, "r2SCAN_in_the_large_cell": -0.01}}], "by_fermi_level_in_HSE06": [{"fermi_level": "the host's own trapped hole's", "reaction": "Ga_In(+1) + N_O(+5) + 2 e⁻ → Ga_In–N_O(+4)", "doubt": "Undecided, since in HSE06 it would move by +0.6 eV with the rearranged states that aren't counted.", "binding_eV": {"HSE06": 0.35}}, {"fermi_level": "mid-gap", "reaction": "Ga_In(0) + N_O(+2) → Ga_In–N_O(+2)", "binding_eV": {"HSE06": 0.99}}, {"fermi_level": "the conduction band's bottom", "reaction": "Ga_In(0) + N_O(-1) → Ga_In–N_O(-1)", "binding_eV": {"HSE06": -0.02}}], "between_neutral_defects_in_HSE06": {"binding_eV": {"HSE06": 0.11}, "with_their_carriers_in_the_crystal": []}, "further_apart_in_r2SCAN": {"charge": -1, "about": "Some pairings beyond nearest neighbours, on the nearest pair's kinds of site, each relaxed once at its spin, with no search. A negative energy means that it's bound more strongly.", "pairings": [{"sites_apart_Å": 4.01, "energy_above_the_nearest_pair_eV": {"r2SCAN": -0.02}}, {"sites_apart_Å": 4.11, "energy_above_the_nearest_pair_eV": {"r2SCAN": -0.07}}, {"sites_apart_Å": 4.55, "energy_above_the_nearest_pair_eV": {"r2SCAN": -0.04}}]}}, "stable_charges_in_HSE06": [4, 3, 2, 1, 0, -1], "charge_transition_levels": [{"transition": "(+4/+3)", "above_valence_band_eV": {"HSE06": 0.72, "PBE0": 1.1, "r2SCAN": -0.29, "r2SCAN_in_the_large_cell": -0.2}, "below_conduction_band_in_HSE06_eV": 1.88}, {"transition": "(+3/+2)", "above_valence_band_eV": {"HSE06": 1.21, "PBE0": 1.59, "r2SCAN": 0.45, "r2SCAN_in_the_large_cell": 0.5}, "below_conduction_band_in_HSE06_eV": 1.39}, {"transition": "(+2/+1)", "above_valence_band_eV": {"HSE06": 1.93, "PBE0": 2.31, "r2SCAN": 1.11, "r2SCAN_in_the_large_cell": 1.1}, "below_conduction_band_in_HSE06_eV": 0.68}, {"transition": "(+1/0)", "above_valence_band_eV": {"HSE06": 1.95, "PBE0": 2.33, "r2SCAN": 1.0, "r2SCAN_in_the_large_cell": 1.02}, "below_conduction_band_in_HSE06_eV": 0.66}, {"transition": "(0/-1)", "above_valence_band_eV": {"HSE06": 2.05, "PBE0": 2.44, "r2SCAN": 1.4, "r2SCAN_in_the_large_cell": 1.39}, "below_conduction_band_in_HSE06_eV": 0.55}], "parts_alone": {"Ga_In": {"stable_charges_in_HSE06": [1, 0], "charge_transition_levels": [{"transition": "(+1/0)", "above_valence_band_eV": {"HSE06": 0.24, "PBE0": 0.62}, "below_conduction_band_in_HSE06_eV": 2.36}]}, "N_O": {"stable_charges_in_HSE06": [5, 4, 3, 2, 0, -1], "charge_transition_levels": [{"transition": "(+5/+4)", "above_valence_band_eV": {"HSE06": 0.19, "PBE0": 0.56, "r2SCAN": -0.62, "r2SCAN_in_the_large_cell": -0.57}, "below_conduction_band_in_HSE06_eV": 2.41}, {"transition": "(+4/+3)", "above_valence_band_eV": {"HSE06": 1.11, "PBE0": 1.49, "r2SCAN": 0.17, "r2SCAN_in_the_large_cell": 0.19}, "below_conduction_band_in_HSE06_eV": 1.49}, {"transition": "(+3/+2)", "above_valence_band_eV": {"HSE06": 1.27, "PBE0": 1.65, "r2SCAN": 0.47, "r2SCAN_in_the_large_cell": 0.52}, "below_conduction_band_in_HSE06_eV": 1.34}, {"transition": "(+2/0)", "above_valence_band_eV": {"HSE06": 1.5, "PBE0": 1.88, "r2SCAN": 0.65, "r2SCAN_in_the_large_cell": 0.69}, "below_conduction_band_in_HSE06_eV": 1.11}, {"transition": "(0/-1)", "above_valence_band_eV": {"HSE06": 1.92, "PBE0": 2.31, "r2SCAN": 1.28, "r2SCAN_in_the_large_cell": 1.28}, "below_conduction_band_in_HSE06_eV": 0.68}], "levels_of_metastable_charges_between": [{"transition": "(+2/+1)", "above_valence_band_eV": {"HSE06": 1.53, "PBE0": 1.92, "r2SCAN": 0.76, "r2SCAN_in_the_large_cell": 0.79}, "below_conduction_band_in_HSE06_eV": 1.07}, {"transition": "(+1/0)", "above_valence_band_eV": {"HSE06": 1.46, "PBE0": 1.84, "r2SCAN": 0.54, "r2SCAN_in_the_large_cell": 0.58}, "below_conduction_band_in_HSE06_eV": 1.14}]}}, "states": [{"method": "HSE06", "charge": 4, "stable_for_fermi_levels_eV": [0.0, 0.72], "net_spin_μB": 1, "structure": "One O lies between the sites, with 1 N at 1.35 Å, 1 Ga at 1.93 Å, 1 O at 2.18 Å and 1 In at 2.75 Å. One O lies between the sites, with 1 N at 1.32 Å, 1 Ga at 2.07 Å, 4 O at 2.18 to 2.75 Å and 1 In at 2.41 Å. One Ga lies 0.61 Å from a 6-fold site of In, with 5 O at 1.86 to 2.07 Å and 1 N at 2.42 Å. One N lies between the sites, with 2 O at 1.32 to 1.35 Å and 1 In at 2.25 Å. A 4-fold site of O is empty, 1.35 Å from the O, 2.35 Å from the O and 2.59 Å from the Ga. A 4-fold site of O is empty, 1.69 Å from the O, 2.60 Å from the O and 2.49 Å from the Ga. A 4-fold site of O is empty, 3.23 Å from the O, 1.19 Å from the O and 2.43 Å from the Ga. Its largest moments, in μB, are 0.60 on N, 0.20 on O and 0.15 on O.", "energy_eV": {"HSE06": 1997.923}, "of_which_Kumagai_Oba_correction_eV": 2.006, "nearest_atoms": ["O 0.70 -0.67 -0.57", "O -0.41 0.71 0.68", "Ga -1.20 -0.51 -0.77", "N 0.73 0.06 0.56", "O -1.60 -1.68 -2.16", "O -1.85 1.02 -1.64", "O -1.86 -1.61 0.61", "In 2.28 -0.21 2.17", "In -0.25 2.64 2.12", "In -0.43 -2.53 2.13", "In 2.27 -0.38 -3.12", "In -0.43 1.94 -3.12", "In 2.27 -2.92 -0.26", "In -3.03 -0.43 2.09", "In -2.97 2.29 -0.25", "In 2.35 2.39 -0.70", "O 0.78 3.19 -1.96", "O -1.53 3.55 0.63", "O 0.76 -3.82 1.00", "O -4.03 0.65 0.59", "O 3.42 1.04 -2.01", "O 3.43 -1.63 1.04", "O 1.17 1.08 -4.24", "O 1.16 -1.68 3.29", "O 0.75 1.10 3.12", "O 3.27 1.19 0.75"], "next_state_found": {"method": "HSE06", "higher_by_eV": {"HSE06": 0.04}, "net_spin_μB": 1, "structure": "One O lies between the sites, with 1 N at 1.32 Å, 1 Ga at 2.00 Å, 2 O at 2.13 to 2.74 Å and 1 In at 2.47 Å. One N lies between the sites, with 2 O at 1.32 to 1.33 Å and 1 In at 2.28 Å. One Ga lies 0.53 Å from a 6-fold site of In, with 5 O at 1.85 to 2.06 Å. A 4-fold site of O is empty, 1.22 Å from the O, 2.16 Å from the N and 2.48 Å from the Ga. A 4-fold site of O is empty, 2.41 Å from the O, 3.20 Å from the N and 2.45 Å from the Ga. The two empty sites are 3.30 Å apart. Of the host's other atoms, these have drawn apart: In–O from 2.21 to 3.12 Å. Its largest moments, in μB, are 0.64 on N, 0.16 on O and 0.14 on O."}}, {"method": "HSE06", "charge": 3, "stable_for_fermi_levels_eV": [0.72, 1.21], "net_spin_μB": 2, "structure": "One N lies between the sites, with 1 O at 1.23 Å and 1 Ga at 2.05 Å. One Ga lies 0.58 Å from a 6-fold site of In, with 4 O at 1.88 to 1.97 Å and 1 N at 2.05 Å. A 4-fold site of O is empty, 1.17 Å from the N and 2.55 Å from the Ga. Those two atoms are 2.05 Å apart. Of the host's other atoms, these have drawn apart: In–O from 2.23 to 2.99 Å. Its largest moments, in μB, are 1.15 on N and 0.62 on O.", "energy_eV": {"HSE06": 1998.647}, "of_which_Kumagai_Oba_correction_eV": 1.116, "nearest_atoms": ["N 0.65 -0.19 0.24", "Ga -1.39 -0.37 0.42", "O 1.01 -0.99 1.10", "O -1.96 1.00 -0.74", "O -1.90 -1.77 1.60", "O -1.61 -1.66 -1.06", "O -1.60 0.87 1.94", "In 2.18 -0.47 -2.18", "In -0.54 1.85 -2.17", "In 2.21 2.26 0.23", "O 0.68 3.12 -1.03", "O 3.35 0.93 -1.07", "O 1.08 0.99 -3.29", "In -3.04 -0.42 -2.14", "In -3.03 2.17 0.82"], "next_state_found": {"method": "HSE06", "higher_by_eV": {"HSE06": 0.02}, "net_spin_μB": 2, "structure": "One Ga lies 0.59 Å from a 6-fold site of In, with 5 O at 1.88 to 2.02 Å. One N lies 0.63 Å from a 4-fold site of O, with 1 O at 1.25 Å and 2 In at 2.43 to 2.48 Å. One O lies between the sites, with 1 N at 1.25 Å, 1 Ga at 2.02 Å, 3 In at 2.93 to 3.30 Å and 7 O at 2.95 to 3.27 Å. A 4-fold site of O is empty, 2.57 Å from the Ga, 2.38 Å from the N and 1.18 Å from the O. Its largest moments, in μB, are 1.27 on N and 0.51 on O."}}, {"method": "HSE06", "charge": 2, "stable_for_fermi_levels_eV": [1.21, 1.93], "net_spin_μB": 1, "structure": "One Ga lies 0.43 Å from a 6-fold site of In, with 4 O at 1.91 to 2.05 Å and 1 N at 1.92 Å. One N lies between the sites, with 1 O at 1.35 Å, 1 Ga at 1.92 Å and 1 In at 2.54 Å. A 4-fold site of O is empty, 2.42 Å from the Ga and 1.22 Å from the N. Those two atoms are 1.92 Å apart. Its largest moments, in μB, are 0.70 on N and 0.22 on O.", "energy_eV": {"HSE06": 1999.862}, "of_which_Kumagai_Oba_correction_eV": 0.448, "nearest_atoms": ["Ga -1.29 0.30 -0.45", "N 0.61 0.32 -0.15", "O 0.99 1.09 -1.20", "O -2.01 -1.06 0.69", "O -1.96 1.68 -1.62", "O -1.65 -0.95 -1.99", "O -1.71 1.63 1.05", "In 2.02 0.44 1.96", "In -0.60 -1.91 2.12", "In 2.16 -2.30 -0.26", "O 0.62 -3.18 0.99", "O 1.02 -1.03 3.21", "O 3.33 -1.00 1.01", "O 3.10 1.82 0.69"], "next_state_found": {"method": "HSE06", "higher_by_eV": {"HSE06": 0.31}, "net_spin_μB": 1, "structure": "One O lies between the sites, with 1 N at 1.37 Å, 1 Ga at 1.93 Å, 4 In at 2.79 to 3.19 Å and 6 O at 3.00 to 3.17 Å. One Ga lies 0.42 Å from a 6-fold site of In, with 5 O at 1.90 to 2.01 Å. One N lies 0.59 Å from a 4-fold site of O, with 1 O at 1.37 Å and 2 In at 2.24 to 2.25 Å. A 4-fold site of O is empty, 1.16 Å from the O, 2.43 Å from the Ga and 2.49 Å from the N. Its largest moments, in μB, are 0.74 on N and 0.17 on O."}}, {"method": "HSE06", "charge": 1, "stable_for_fermi_levels_eV": [1.93, 1.95], "net_spin_μB": 0, "structure": "One N lies 0.92 Å from a 4-fold site of O, with 1 O at 1.51 Å, 1 Ga at 1.91 Å and 2 In at 2.37 to 2.39 Å. One Ga lies on a 6-fold site of In, with 1 N at 1.91 Å and 5 O at 1.95 to 2.40 Å. Those two atoms are 1.91 Å apart. Of the host's other atoms, these have drawn apart: In–O from 2.23 to 2.92 Å.", "energy_eV": {"HSE06": 2001.789}, "of_which_Kumagai_Oba_correction_eV": 0.084, "nearest_atoms": ["N 0.93 -0.15 0.16", "Ga -0.93 0.15 -0.16", "O 1.24 0.83 -0.94", "O -1.83 -1.17 0.95", "O -1.71 1.53 -1.34", "O -1.48 1.51 1.30", "O -1.46 -1.09 -1.74", "In 2.14 0.33 2.14", "In 2.16 -2.20 0.00", "O 3.57 -1.07 1.28"], "next_state_found": {"method": "HSE06", "higher_by_eV": {"HSE06": 0.22}, "net_spin_μB": 0, "structure": "One Ga lies on a 6-fold site of In, with 5 O at 1.88 to 2.09 Å. One N lies 0.86 Å from a 4-fold site of O, with 1 O at 1.54 Å and 3 In at 2.07 to 2.27 Å. Those two atoms are 3.30 Å apart. Of the host's other atoms, these have drawn apart: In–O from 2.23 to 3.04 Å."}}, {"method": "HSE06", "charge": 0, "stable_for_fermi_levels_eV": [1.95, 2.05], "net_spin_μB": 1, "structure": "One N lies 0.31 Å from a 4-fold site of O, with 1 Ga at 2.00 Å, 3 In at 2.18 to 2.49 Å and 2 O at 2.69 to 2.74 Å. One Ga lies on a 6-fold site of In, with 5 O at 1.97 to 2.30 Å and 1 N at 2.00 Å. Those two atoms are 2.00 Å apart. Its largest moments, in μB, are 0.83 on N.", "energy_eV": {"HSE06": 2003.736}, "of_which_Kumagai_Oba_correction_eV": 0, "nearest_atoms": ["N -0.32 0.60 0.74", "Ga 0.32 -0.60 -0.74", "O 1.71 -1.53 0.31", "O 1.69 0.33 -1.81", "O -0.44 -1.82 -2.16", "In 0.58 2.29 1.77", "O -0.99 0.84 -1.86", "In -1.94 -0.58 1.76", "O -0.99 -2.05 0.48", "In -2.02 1.99 -0.44", "O 1.69 0.75 2.79", "O -0.66 3.50 0.36", "O -3.30 0.43 0.36"], "next_state_found": {"method": "HSE06", "higher_by_eV": {"HSE06": 0.02}, "net_spin_μB": 1, "structure": "One N lies on a 4-fold site of O, with 1 Ga at 2.02 Å, 3 In at 2.17 to 2.49 Å and 2 O at 2.72 to 2.75 Å. One Ga lies on a 6-fold site of In, with 1 N at 2.02 Å and 5 O at 2.02 to 2.10 Å. Those two atoms are 2.02 Å apart. Its largest moments, in μB, are 0.83 on N."}}, {"method": "HSE06", "charge": -1, "stable_for_fermi_levels_eV": [2.05, 2.6], "net_spin_μB": 0, "structure": "One Ga lies on a 6-fold site of In, with 1 N at 1.98 Å and 5 O at 2.09 to 2.12 Å. One N lies on a 4-fold site of O, with 1 Ga at 1.98 Å and 3 In at 2.11 to 2.16 Å. Those two atoms are 1.98 Å apart.", "energy_eV": {"HSE06": 2005.785}, "of_which_Kumagai_Oba_correction_eV": 0.196, "nearest_atoms": ["Ga -0.63 -0.62 0.44", "N 0.63 0.62 -0.44", "O -1.59 0.68 1.77", "O 0.62 -1.58 1.82", "O -2.05 0.18 -0.88", "O 0.19 -2.10 -0.82", "In 1.80 2.14 0.45", "O -2.01 -1.96 1.32", "In 1.46 -0.61 -2.00", "In -0.68 1.81 -1.68", "O 0.65 3.50 -0.96", "O 0.26 0.77 -3.34", "O 3.02 0.66 1.46"], "next_state_found": {"method": "HSE06", "higher_by_eV": {"HSE06": 0.04}, "net_spin_μB": 0, "structure": "One N lies on a 4-fold site of O, with 1 Ga at 1.97 Å and 3 In at 2.13 to 2.18 Å. One Ga lies on a 6-fold site of In, with 1 N at 1.97 Å and 5 O at 1.99 to 2.35 Å. Those two atoms are 1.97 Å apart."}}], "search": {"charges_tried": [-3, -2, -1, 0, 1, 2, 3, 4, 5, 6, 7, 8], "r2SCAN_relaxations_in_the_small_cell": 598, "r2SCAN_relaxations_in_the_main_cell": 75, "HSE06_relaxations": 41}, "host_crystal": {"lattice": "relaxed in r²SCAN", "primitive_cell_Å": ["5.0785 5.0785 5.0785", "5.0785 -5.0785 -5.0785", "-5.0785 5.0785 -5.0785"], "atoms_Å": ["In 0.0000 0.0000 0.0000", "In 0.0000 5.0785 0.0000", "In 0.0000 0.0000 -5.0785", "In 5.0785 0.0000 0.0000", "In -2.1945 5.0785 -2.5393", "In 7.2731 0.0000 -2.5393", "In 2.1945 0.0000 -2.5393", "In 2.8840 5.0785 -2.5393", "In 2.5393 2.8840 0.0000", "In 2.5393 2.1945 -5.0785", "In 7.6178 2.1945 0.0000", "In -2.5393 2.8840 -5.0785", "In 0.0000 2.5393 -7.2731", "In 5.0785 2.5393 2.1945", "In 5.0785 2.5393 -2.8840", "In 0.0000 2.5393 -2.1945", "O 0.9685 1.4232 -3.7361", "O 4.1100 3.6553 -1.3424", "O -0.9685 3.6553 -3.7361", "O 6.0471 1.4232 -1.3424", "O 0.9685 8.7339 -1.3424", "O 4.1100 -3.6553 -3.7361", "O -0.9685 6.5017 -1.3424", "O 6.0471 -1.4232 -3.7361", "O 1.3424 6.0471 -3.6553", "O 3.7361 -0.9685 -1.4232", "O 1.3424 4.1100 -1.4232", "O 3.7361 0.9685 -3.6553", "O 3.7361 6.0471 3.6553", "O 1.3424 -0.9685 -8.7339", "O 3.7361 4.1100 1.4232", "O 1.3424 0.9685 -6.5017", "O 1.4232 6.4210 0.9685", "O 3.6553 -1.3424 -6.0471", "O 3.6553 6.4210 -0.9685", "O 1.4232 -1.3424 -4.1100", "O 3.6553 3.7361 -4.1100", "O 1.4232 1.3424 -0.9685", "O 1.4232 3.7361 -6.0471", "O 3.6553 1.3424 0.9685"], "static_permittivity_in_r2SCAN_xx_yy_zz": [10.5, 10.5, 10.5], "supercells": {"small": {"atoms": 80, "nearest_image_Å": 10.2}, "main": {"atoms": 160, "nearest_image_Å": 14.4, "matrix": [[-1, 1, 0], [-1, -1, -2], [-1, -2, -1]], "k_point": [-0.02, 0.52, -0.25]}, "large": {"atoms": 320, "nearest_image_Å": 17.6}}}, "notes_on_the_results": {"notes_with_values_in_HSE06_unless_they_name_another_method": ["Ga_In–N_O(+4) has more of the host's atoms off their sites than at -1, so its further carriers may be held by the rearranged host as much as by the defect.", "Ga_In–N_O(+5) has a state in which atoms of the host have joined or left their sites, which isn't counted, whether the host or a guest holds the further holes. It would lie under the less positive charges for a Fermi level below 0.72 eV.", "N_O(+5) has a charge correction of 3.5 eV, so its energy is less sure.", "N_O(+5) fits a point charge poorly, so its correction may be off by 0.2 eV, by a rough estimate.", "In HSE06 the host traps a hole by itself, 0.11 eV from the band's edge, so a further one that a defect holds no more than 0.05 eV deeper isn't counted."]}, "run_times": ["search of many r²SCAN relaxations, four at a time, in the small cell, 14 runs (80 atoms): 422 to 2,485 s each on 16 vCPUs (AMD EPYC).", "r²SCAN relaxation, in the main cell, 79 runs: 64 to 400 s each on 8 vCPUs (AMD EPYC, Intel Xeon).", "HSE06 band edges, in the primitive cell (40 atoms): 15 s on 32 vCPUs (AMD EPYC).", "r²SCAN band edges, in the primitive cell, 2 runs (40 atoms): 7 to 12 s each on 32 vCPUs (AMD EPYC).", "HSE06 relaxation, in the main cell, 42 runs: 6 to 22 s each on one H100.", "r²SCAN relaxation, in the large cell: 54 s on 32 vCPUs (AMD EPYC).", "r²SCAN relaxation, in the large cell, 8 runs: 6 to 14 s each on one H100.", "PBE0 relaxation, in the main cell, 9 runs: 6 to 11 s each on one H100.", "PBE0 band edges, in the primitive cell (40 atoms): 12 s on 32 vCPUs (AMD EPYC)."]}